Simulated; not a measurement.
{"formula": "ReB2", "space_group": "P6_3/mmc", "property": "the elastic constants, and the bulk, shear and Young's moduli, in a hybrid", "method": {"name": "small strains in a hybrid, starting from the crystal as relaxed in r²SCAN0", "program": "dft", "run_in": "r²SCAN0", "as_run": ["The DFT code strained the relaxed crystal in r²SCAN0. Its stresses are corrected for a coarse k-mesh by runs of r²SCAN. r²SCAN has next to no gap there, so that correction is rough. With unscreened exchange a metal's shear constants may be further off."], "in_general": "The crystal is strained slightly along each independent direction, in the hybrid that relaxed it and its own magnetic order. Each cell's atoms are relaxed on a coarse k-mesh, and r²SCAN's change of stress on a fine one corrects for that, except in a magnetic or correlated insulator, or where a strain nearly closes r²SCAN's gap. The moduli are Hill's means at 0 K. The DFT code relaxes the crystal and each strained cell's atoms, and gives the stresses. Our own scripts combine them and fit the constants."}, "caution": "Some of these results are doubtful; see the notes after them.", "values": {"bulk_modulus_in_GPa": 380, "shear_modulus_in_GPa": 311, "Young's_modulus_in_GPa": 733}, "structure": {"cell": {"a": 2.884, "c": 7.426}, "sites": [["Re", "2c", "1/3", "2/3", 0.25], ["B", "4f", "1/3", "2/3", 0.5486]], "relaxed_in": "r²SCAN0", "starting_structure": "a measured one from the Crystallography Open Database"}, "notes_on_the_results": {"notes": ["The DFT code strained the relaxed crystal in r²SCAN0. Its stresses are corrected for a coarse k-mesh by runs of r²SCAN. r²SCAN has next to no gap there, so that correction is rough. With unscreened exchange a metal's shear constants may be further off.", "Elastic constants in GPa (atoms relaxed under strains of about 2%, x along a and y in the plane of a and b): C₁₁ = 720, C₁₂ = 187, C₁₃ = 126, C₃₃ = 1158, C₄₄ = 301.", "A polycrystal, by Hill's mean: bulk modulus 380 GPa, shear modulus 311 GPa, Young's modulus 733 GPa, Poisson's ratio 0.18.", "With 400 k-points on the coarse mesh in place of 324, the bulk and shear moduli are 380 and 309 GPa, and single strains' stiffnesses move by up to 1%.", "Held at the hybrid's lattice and not its own, and with its atoms relaxed, r²SCAN gives a bulk modulus of 381 GPa and a shear modulus of 304 GPa."], "on_the_method": {"caveats": ["With 400 k-points on the coarse mesh in place of 324, the bulk and shear moduli are 380 and 309 GPa, and single strains' stiffnesses move by up to 1%."]}}, "run_times": {"this_calculation": ["r²SCAN relaxation in a fixed cell for the elastic constants, 5 runs (6 atoms, 4,761 k-points): from 6 s (3 steps) to 25 s (5 steps) on 16 vCPUs, summing to 73 s.", "r²SCAN0 relaxation in a fixed cell for the elastic constants, 4 runs (6 atoms, 324 k-points): from 52 s (3 steps) to 4.0 min (5 steps) on 16 vCPUs, summing to 8.7 min.", "r²SCAN single point for the elastic constants, 10 runs (6 atoms): from 1 s (324 k-points) to 4 s (4,761 k-points) on 4 vCPUs (AMD EPYC), summing to 20 s.", "r²SCAN single point for the elastic constants, 2 runs (6 atoms, 4,761 k-points): 11 s each on 16 vCPUs (Intel Xeon).", "r²SCAN0 single point for the elastic constants, 4 runs (6 atoms, 400 k-points): 20 to 83 s each on 16 vCPUs, summing to 2.6 min.", "Together these used 3.5 vCPU-hours."]}}